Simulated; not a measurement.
{"formula": "Sr3P2", "space_group": "I-42d", "property": "electric field gradients and quadrupole couplings", "method": {"name": "r²SCAN+rVV10", "program": "dft", "known_error": "In our tests on 74 crystals, 83 quadrupole couplings of various elements lay typically 10% from the measured ones, and within 25% four times in five, though small ones can be far off."}, "notes": ["The gradients are for atoms at rest. Vzz is the tensor's principal value of largest size. A coupling is the size of eQVzz/h, for the isotope's tabulated quadrupole moment Q (Stone, IAEA, INDC(NDS)-0833, 2021). A site's number counts its element's sites in the structure's order."], "caution": "Some of these results are doubtful; see the notes after them.", "structure": {"cell": {"a": 9.299, "c": 27.779}, "sites": [["Sr", "16e", 0.0616, 0.1889, 0.065], ["Sr", "16e", 0.0688, 0.1913, 0.3902], ["Sr", "16e", 0.0818, 0.1624, 0.7313], ["P", "8c", 0, 0, 0.1633], ["P", "8d", 0.379, 0.25, 0.125], ["P", "16e", 0.1469, 0.2393, 0.2875]], "relaxed_in": "r²SCAN+rVV10", "starting_structure": "a calculated one from the Materials Project"}, "values": {"sites": {"Sr1": {"Vzz_1e21_V_per_m2": -3.18, "asymmetry": 0.68, "Vzz_axis": "towards a neighbouring P", "isotope": "87Sr", "quadrupole_coupling_size_MHz": 23.5, "highest_NQR_line_MHz": 3.76}, "Sr2": {"Vzz_1e21_V_per_m2": 5.73, "asymmetry": 0.47, "Vzz_axis": "at 20° to its shortest bond (to P)", "isotope": "87Sr", "quadrupole_coupling_size_MHz": 42.3, "highest_NQR_line_MHz": 6.91}, "Sr3": {"Vzz_1e21_V_per_m2": 9.4, "asymmetry": 0.67, "Vzz_axis": "at 88° to its shortest bond (to P)", "isotope": "87Sr", "quadrupole_coupling_size_MHz": 69.3, "highest_NQR_line_MHz": 11.1}, "P1": {"Vzz_1e21_V_per_m2": 2.61, "asymmetry": 0.19}, "P2": {"Vzz_1e21_V_per_m2": -2.28, "asymmetry": 0.81}, "P3": {"Vzz_1e21_V_per_m2": 3.52, "asymmetry": 0.45}}}, "ground_state": {"method": "r²SCAN+rVV10", "program": "dft", "energy_above_hull_meV_per_atom": 0, "magnetic_order": "none"}, "notes_on_the_results": {"notes": ["Where the asymmetry is near 1, Vzz's sign and axis say little.", "The remaining notes are on the crystal's structure and ground state.", "An estimate puts this formula's other structure higher. It rests on a stored DFT result in the DFT code's r²SCAN, shifted by a fit to the scale of the DFT code's r²SCAN+rVV10. Only the shift depends on a structure that a learned potential relaxed.", "In r²SCAN+rVV10, a gap as narrow as this crystal's is often half the real one, or less."]}, "run_times": {"this_property": ["r²SCAN+rVV10 single point with electric field gradients (40 atoms, 32 k-points): 32 s on 16 vCPUs (AMD EPYC)."]}}